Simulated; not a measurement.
{"formula": "Ti2MnGa2", "space_group": "P4/mbm", "property": "a calculation that gave no result", "of": {"calculation": "magnetocrystalline anisotropy", "settings": {"functional": "r2SCAN", "self-consistent": false}}, "method": {"name": "magnetocrystalline anisotropy, for the crystal as relaxed in r²SCAN", "program": "dft"}, "notes": ["The remaining notes are on the crystal's structure and ground state.", "r²SCAN can give a metal moments that are too large, or that the real one lacks, and can choose the wrong order."], "structure": {"cell": {"a": 6.638, "c": 3.59}, "sites": [["Ti", "4g", 0.1675, 0.6675, 0], ["Mn", "2b", 0, 0, 0.5], ["Ga", "4h", 0.366, 0.866, 0.5]], "relaxed_in": "r²SCAN", "starting_structure": "a calculated one from the Alexandria database"}, "ground_state": {"method": "r²SCAN", "program": "dft", "energy_above_hull_meV_per_atom": 39, "magnetic_order": "ferrimagnetic"}, "notes_on_the_results": {"notes": ["The anisotropy is not settled, since the spins' response to spin–orbit coupling comes out unstable. An unstable response may be the method's fault, or the calculated collinear order may be no minimum."]}, "run_times": {"this_calculation": ["r²SCAN single point with force-theorem magnetic anisotropy (10 atoms, 256 k-points, spin-polarised): 94 s on 4 vCPUs (Intel Xeon).", "pymatgen, Ewald sums of magnetic dipoles: 1 s on 4 vCPUs (AMD EPYC).", "r²SCAN single point with force-theorem magnetic anisotropy, stopped by an error, 3 runs (10 atoms, 256 k-points, 2,048-point k-mesh for the non-self-consistent bands, spin-polarised): 97 s to 3.0 min each on 16 vCPUs (Intel Xeon), summing to 7.1 min.", "Together these used 2.0 vCPU-hours."]}}